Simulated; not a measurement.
{"formula": "Ba2AlGe", "space_group": "P2_1/m", "property": "plasma frequency and Fermi velocity", "method": {"name": "r²SCAN", "program": "The DFT code and BoltzTraP2 26.3.1", "known_error": "In our tests on 28 metals, its plasma frequencies missed the measured ones by 13% in the median and were mostly too high, most of all in the magnets Fe and FeSn, at 1.7 and 2.6 times the measured."}, "notes": ["BoltzTraP2 interpolated the bands from 533 irreducible k-points. The sums over the Fermi surface are at 300 K, without spin–orbit coupling. The plasma frequency is Drude's, unscreened. All electrons are taken to have one mean free path λ, which isn't calculated. Correlations that make electrons heavier are left out.", "These are the figures of the magnetic order that is given, and can change much with that order."], "caution": "Some of these results are doubtful; see the notes after them.", "structure": {"cell": {"a": 6.823, "b": 4.391, "c": 9.915, "beta": 107.6}, "sites": [["Ba", "2e", 0.2036, 0.25, 0.4276], ["Ba", "2e", 0.7151, 0.25, 0.9317], ["Al", "2e", 0.6653, 0.25, 0.2764], ["Ge", "2e", 0.1563, 0.25, 0.783]], "relaxed_in": "r²SCAN", "starting_structure": "a calculated one from the Alexandria database"}, "values": {"plasma_frequency_eV": 0.31, "rms_fermi_velocity_1e5_m_per_s": 1.7, "resistivity_times_mean_free_path_1e-16_ohm_m2": 956, "lowest_plasma_frequency_eV": 0.23, "highest_plasma_frequency_eV": 0.4, "resistivity_times_mean_free_path_along_best_axis_1e-16_ohm_m2": 646, "resistivity_times_mean_free_path_along_worst_axis_1e-16_ohm_m2": null}, "ground_state": {"method": "r²SCAN", "program": "dft", "energy_above_hull_meV_per_atom": 48, "magnetic_order": "antiferromagnetic"}, "notes_on_the_results": {"notes": ["The plasma frequency is 0.40 eV along b, 0.27 at 3° from [101] and 0.23 at 19° from [10−1], with a root mean square of 0.31. On their own k-mesh, these sums have 0.045 states per eV and atom at the Fermi level.", "The resistivity times λ is 646 × 10⁻¹⁶ Ω m² along b, 1100 at 5° from [101] and 1400 at 17° from [10−1], with a harmonic mean of 956. A product of over 999 isn't given as a value, since it is only rough, and the k-mesh's noise can make it far too low.", "In this method it has few carriers, whose number rests on a slight overlap of the bands, so these figures are only rough.", "The remaining notes are on the crystal's structure and ground state.", "Each spin is spread over several atoms or lies between them. The spin density's absolute value adds up to 0.82 μB per formula unit, and the moments within atomic spheres, without their signs, to 0.15. The state that counts as parallel spins has a net moment of 0.79 μB per formula unit. DFT often gives a metal weak moments that the real one lacks, so this one's may not be real."]}, "run_times": {"this_property": ["r²SCAN single point with band energies, 4 runs (8 atoms, 324 k-points, spin-polarised): from 2.5 min (bands at 88 k-points) to 9.2 min (bands at 320 k-points) on 4 vCPUs (Intel Xeon), summing to 24 min.", "r²SCAN single point with band energies (8 atoms, 324 k-points, bands at 533 k-points, spin-polarised): 2.7 min on 16 vCPUs (Intel Xeon).", "BoltzTraP2, band interpolation and Boltzmann transport, 3 runs (8 atoms, 10 bands): from 4 s (88 irreducible k-points) to 5 s (533 irreducible k-points) on 4 vCPUs (AMD EPYC), summing to 13 s.", "Together these used 2.4 vCPU-hours."]}}